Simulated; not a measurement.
{"formula": "V5Ge3", "space_group": "I4/mcm", "property": "relaxed structure and ground state", "method": {"name": "vdW-DF3-opt2", "program": "VASP 6.6.1", "in_general": "The crystal is relaxed with density functional theory in VASP, a plane-wave PAW code, using vdW-DF3-opt2, a nonlocal van der Waals functional, with spin. DFT starts from a learned potential's guess (PET-MAD or PET-OMat) where that lies near the starting structure, and from the starting structure too where the guess goes far. A few collinear magnetic orders are tried wherever a moment survives, and the relaxation keeps the starting symmetry unless such an order lowers it. All this is at 0 K, for perfectly ordered crystals, without zero-point energy, spin–orbit coupling or a Hubbard U. VASP gives the energies, forces and stresses, and our own optimiser moves the atoms and the cell, with the stress corrected for the finite cutoff."}, "structure": {"cell": {"a": 9.515, "c": 4.805}, "sites": [["V", "4b", 0, 0.5, 0.25], ["V", "16k", 0.0757, 0.229, 0], ["Ge", "4a", 0, 0, 0.25], ["Ge", "8h", 0.1658, 0.6658, 0]], "relaxed_in": "vdW-DF3-opt2", "starting_structure": "a calculated one from the Materials Project", "before_relaxation": {"space_group": "I4/mcm", "cell": {"a": 9.576, "c": 4.853}, "sites": [["V", "4b", 0, 0.5, 0.25], ["V", "16k", 0.0749, 0.2286, 0], ["Ge", "4a", 0, 0, 0.25], ["Ge", "8h", 0.1664, 0.6664, 0]]}}, "values": {"volume_Å3_per_atom": 13.59, "density_g_per_cm3": 7.22, "formation_energy_eV_per_atom": -0.38, "band_gap_eV": 0.0, "magnetic_order": "none"}, "notes_on_the_results": {"notes": ["Relaxed V₅Ge₃: space group I4/mcm, 16 atoms in the primitive cell, 13.59 Å³ per atom, 7.22 g/cm³", "Neighbours: V1 has 10 V (2 at 2.40 and 8 at 2.93 Å) and 4 Ge at 2.53 Å. V2 has 6 Ge at 2.51 to 2.74 Å and 9 V at 2.63 to 3.24 Å. Ge1 has 2 Ge at 2.40 Å and 8 V at 2.59 Å. Ge2 has 10 V (2 at 2.51, 4 at 2.53 and 4 at 2.74 Å).", "Formation energy: −0.380 eV per atom, from bcc V (space group Im-3m) and Ge (space group Fd-3m).", "Magnetism: no moments. No lower state came from starting with parallel or opposed spins.", "Band gap (vdW-DF3-opt2): none, so it is a metal. The density of states at the Fermi level, averaged over about 0.1 eV, is 0.61 per eV per atom."]}, "run_times": {"this_calculation": ["VASP, vdW-DF3-opt2 single point, 16 runs: from 70 s (16 atoms, 24 k-points, spin-polarised, light settings) to 17 min (32 atoms, 80 k-points, spin-polarised, light settings) on 32 vCPUs, summing to 97 min.", "The learned potential PET-OMat, finite-difference Hessian to precondition DFT's relaxation (16 atoms): 11 s on 4 vCPUs (Intel Xeon).", "VASP, vdW-DF3-opt2 relaxation (16 atoms, 96 k-points, 4 steps): 11 min on 32 vCPUs (Intel Xeon).", "VASP, vdW-DF3-opt2 single point with band energies (16 atoms, 192 k-points, bands at 82 k-points): 6.5 min on 32 vCPUs (Intel Xeon).", "Together these used 61 vCPU-hours."]}}